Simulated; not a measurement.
{"film": "amorphous In–Ga–Zn oxide (In:Ga:Zn = 3:2:1)", "defect": "two H in an oxygen vacancy", "method": "Plane-wave PAW DFT in VASP 6.6.1, with the potentials In_d, Ga_d_GW, Zn, O and H, at 450 eV, in a periodic amorphous cell of about 72 metal atoms, made self-consistent at the one k-point (¼, ¼, ¼). Each run begins with a rough one in PBEsol, which in a charged cell gives a BRMIX warning, as it starts from neutral atoms. Every run is a single point at a structure that r²SCAN relaxed in our DFT code, in a cell that a learned potential had quenched. A defect's structure is a minimum from a search about one site. It needn't be the lowest there, nor its charge the stable one. The cell has one defect for about 100 O, and a uniform background cancels any charge. Its O are matched to the perfect film's by the least movement, which also names any vacant site, and a distance from the defect is from the nearest of that site and its H. r²SCAN and LAK are meta-GGAs, and HSE06 is a screened hybrid. A shift is a core electron's binding energy, as XPS sees it, less its element's mean in the perfect cell. An initial-state shift has no hole, and is that of the depth of r²SCAN's 1s level, for the metals too. A shift with the hole comes from the cost in total energy of taking an electron from one atom's O 1s, In 3d, Ga 2p or Zn 2p shell and out of the cell, while the valence electrons relax, without spin, and the atoms and the other core electrons are held. That cost less the 1s level's depth is set against its mean over eight O, or two atoms of that metal, drawn at random from the perfect cell, and the difference is added to the initial-state shift. A defect's cell is aligned with the perfect one on the levels of the half of the atoms that lie furthest from the defect. The atoms described are any hydroxyl's O, the nearest metal to any H on metal and, where electrons are trapped, the nearby metal or pair of metals whose spheres gain most s electrons in r²SCAN. Beside an H, those must also match the metals that hold the electrons in our DFT code. If that leaves no O or no metal, the most changed one is added, which is that within 4 Å whose 1s level the defect moves most, up or down. In, Ga and Zn count as bonded to O within 2.65, 2.35 and 2.5 Å, and to H within 2.45, 2.2 and 2.25, and H to O within 1.3.", "film's_making": "The film is modelled by 8 cubic, periodic and stoichiometric cells of 174 atoms, with no surface and no hydrogen of their own. A learned potential cooled each from a melt, at 10 K/ps from 1,900 to 700 K, at no pressure. r²SCAN relaxed the cells to zero pressure, though a cube keeps a shear stress of about 1 GPa, and aged them: it put a vacancy (neutral, and +2) or a proton at each O, or a hydride beside each metal atom, relaxed, undid that and relaxed again, and kept any form that was over 0.04 eV lower with no O–O or metal–metal bond. A wider search can still find lower ones. A sputtered or ALD film isn't made so, and its structure may differ.", "known_errors": "An initial-state shift can have the wrong sign beside a defect: in our first 450 or so defects, r²SCAN's hole added 0.4 to 1.0 eV at a hydroxyl, and took 0.3 to 1.0 eV from a metal with trapped electrons, 0.2 ± 0.1 from a hydride's metal and 0.1 ± 0.2 from an O beside a vacancy. Beside a charged defect that was alone, with no free carriers, the shifts would be roughly 0.2 eV higher for each positive charge and lower for each negative one, which can be 100% of them, and that isn't added. The few drawn atoms leave the zero of the shifts with a hole unsure by about 0.04 eV, or 8% of a shift of 0.5 eV. In five defects' cells, a cutoff of 600 eV or four k-points moved r²SCAN's shifts by at most 0.01 eV, or 2% of their mean size. Between gases, such shifts were within about 5% of those of PySCF with all electrons, though each metal had only two or three gases. No larger cell was tried, and no second code has repeated a film.", "lab_check": "Against hydroxyls' measured O 1s shifts in eight crystalline hydroxides and oxyhydroxides, r²SCAN's were 14% (0.16 eV) off on average, mostly too small, which passes our bar of 25%. LAK's and HSE06's were 12% off. In amorphous InGaZnO₄, ZnGa₂O₄ and ZnAl₂O₄, seven separations of O 1s from a metal's line, less the same in that metal's own oxide, were 92% (0.23 eV) off in r²SCAN, which misses that bar, though the sources themselves scatter by 0.1 to 0.3 eV. The shifts of metal–metal bonds in GaSe and InSe had the right sign and were 33% too small, but are too few for a test. No shift at a vacancy or a hydride was checked.", "series": "XPS shifts: pairs of H in oxygen vacancies in amorphous In–Ga–Zn oxide (In:Ga:Zn = 3:2:1)", "cell": {"name": "cell 3, site 141", "atoms_with_no_defect": "In36 Ga24 Zn12 O102", "side_Å": 12.99, "film's_density_g/cm³": 6.15}, "charge": "+2", "hydrogen_is": "one H on metal and a hydroxyl", "metals_about_the_vacant_site_in_the_perfect_film": "In2GaZn", "atoms_within_4_Å_of_the_defect_or_described_below,_by_their_numbers_in_this_cell,_xyz_in_Å": "the vacant site: 0.02 0.14 0.47; H 173: 0.00 0.00 0.00; H 174: 2.15 0.55 1.51; O 148: 2.05 1.41 2.00; Ga 53: 1.32 0.26 -0.96; O 145: 2.60 -0.46 0.25; Zn 67: -1.81 0.12 0.21; Ga 49: 4.34 -0.18 0.90; O 159: -0.35 -0.43 2.78; O 161: -1.90 -0.93 -1.45; Ga 58: 2.22 3.08 0.86; O 147: 4.30 -0.22 2.79; In 16: 0.04 1.67 2.76; O 97: 1.61 2.09 -0.70; In 26: 0.45 -2.22 1.97; O 100: -0.28 1.38 -2.50; O 163: -2.04 2.10 0.04; In 18: 3.50 2.05 3.61; O 136: 2.39 -2.25 2.69; O 143: 1.63 -0.62 -2.52; O 111: 0.92 -2.97 0.00; In 11: -0.43 2.97 -0.97; Ga 57: 2.98 -1.20 4.07; O 151: 2.57 0.48 4.69; O 96: 0.44 3.39 1.52; O 86: -3.03 -0.45 1.64; Ga 48: -1.72 0.31 -2.86; O 122: 5.22 1.31 0.24; O 140: 3.37 3.68 2.20; O 137: -1.49 -2.88 1.24; Zn 62: 2.95 -2.42 -0.19; O 131: -2.00 1.94 3.10; In 21: -1.11 -3.53 -0.75; O 92: 4.97 -1.80 0.28", "atoms": [{"line": "O 1s of atom 148", "is": "a hydroxyl's O", "neighbours_(and_how_many_O_each_metal_has)": "Ga at 2.02 Å (5 O), In at 2.16 Å (5 O), In at 2.27 Å (6 O); H at 0.996 Å", "from_the_defect_Å": 1.0, "in_the_perfect_film": "Ga at 1.91 Å (5 O), In at 2.08 Å (5 O), In at 2.12 Å (6 O)", "moved_from_there_Å": 0.2, "initial-state_shift_in_r²SCAN_eV": 1.28, "of_which_the_change_from_the_perfect_film_eV": 1.37, "shift_with_the_hole_eV": {"r²SCAN": 1.79, "LAK": 1.93, "HSE06": 1.82}}, {"line": "Ga 2p of atom 53", "is": "the nearest metal to an H on metal", "neighbours": "O at 1.82, 1.87 and 1.90 Å; H at 1.65 Å; nearest metal In at 3.23 Å", "from_the_defect_Å": 1.65, "in_the_perfect_film": "O at 1.83, 1.84, 1.88 and 1.89 Å; nearest metal In at 3.15 Å", "moved_from_there_Å": 0.08, "initial-state_shift_in_r²SCAN_eV": 0.48, "of_which_the_change_from_the_perfect_film_eV": 0.47, "shift_with_the_hole_eV": {"r²SCAN": 0.3, "LAK": 0.32, "HSE06": 0.32}}], "other_atoms_within_4_Å": {"columns": "the atom (and its neighbours), its distance from the defect in Å, its initial-state shift in r²SCAN, and the change in that from the perfect film, in eV", "rows": ["O 145 (Ga2Zn, was InGa2Zn) 1.67 0.32 0.23", "Zn 67 (3 O and 1 H, was 4 O) 1.82 1.01 0.87", "Ga 49 (4 O) 2.39 0.34 0.12", "O 159 (In3, was In4) 2.40 0.10 0.34", "O 161 (InGaZn) 2.57 0.40 0.10", "Ga 58 (5 O) 2.61 0.28 0.32", "O 147 (InGa3, was Ga3) 2.62 0.51 0.24", "In 16 (5 O, was 6 O) 2.69 0.55 0.24", "O 97 (In2Ga2) 2.73 0.66 0.28", "In 26 (5 O, was 6 O) 2.83 0.54 0.15", "O 100 (In2Ga) 2.87 0.04 0.12", "O 163 (In3Zn) 2.88 0.68 0.27", "In 18 (6 O, was 5 O) 2.92 0.32 0.31", "O 136 (InGaZn) 3.05 0.01 0.19", "O 143 (InGa2) 3.07 0.32 0.23", "O 111 (In3Zn, was In4Zn) 3.11 0.12 -0.06", "In 11 (5 O, was 6 O) 3.15 0.69 0.10", "Ga 57 (5 O) 3.21 0.20 0.19", "O 151 (In2Ga) 3.22 -0.09 0.29", "O 96 (InGa2, was In2Ga2) 3.31 0.76 0.16", "O 86 (InGaZn2) 3.32 0.73 0.21", "Ga 48 (4 O) 3.36 -0.04 0.05", "O 122 (Ga2Zn) 3.41 0.60 0.05", "O 140 (In2Ga, was In3Ga) 3.43 0.08 0.18", "O 137 (In2GaZn, was In2Ga) 3.47 0.51 0.15", "Zn 62 (5 O) 3.52 -0.29 0.05", "O 131 (In3) 3.78 0.20 0.26", "In 21 (5 O) 3.78 0.00 -0.01", "O 92 (In2GaZn) 3.88 0.28 0.29"]}, "initial-state_shifts_in_r²SCAN_of_the_cell's_100_O_other_than_a_hydroxyl's": {"mean_change_from_the_perfect_film_of_the_18_within_4_Å_eV": 0.2, "greatest_eV": {"here": 0.88, "at_the_same_sites_in_the_perfect_film": 0.74}, "number_over_+0.8_eV": {"here": 1, "at_the_same_sites_in_the_perfect_film": 0}}, "rough_addition_to_the_shifts_beside_the_defect_if_it_were_alone,_with_no_background_or_free_carriers,_as_a_point_charge_in_the_film's_calculated_static_permittivity_eV": 0.37, "mean_seconds_for_one_hole_on_16_vCPUs,_with_the_last_two_starting_from_r²SCAN's_orbitals": {"the start in PBEsol": 334, "r²SCAN": 552, "LAK": 702, "HSE06": 3654}, "run_times": ["r²SCAN ground state, with core levels and field gradients, in VASP, 2 runs (174 to 175 atoms): 561 to 928 s each on 16 vCPUs (AMD EPYC).", "single points with a core hole in r²SCAN, then LAK, then HSE06, in VASP, 2 runs (175 atoms): 5,085 to 5,405 s each on 16 vCPUs (AMD EPYC).", "LAK ground state, with core levels and field gradients, in VASP (175 atoms): 934 s on 16 vCPUs (AMD EPYC).", "HSE06 ground state, with core levels and field gradients, in VASP (175 atoms): 3,254 s on 16 vCPUs (AMD EPYC)."]}